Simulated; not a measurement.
{"formula": "TaS2", "space_group": "R-3m", "property": "surface energy and work function", "of": {"face": "(0 0 0 1)", "termination": "S, with Ta at 1.52 Å beneath it as cut"}, "method": {"name": "r²SCAN+rVV10 on a slab", "program": "dft", "known_error": "In our r²SCAN tests, work functions were 0.2 eV too low on average and up to 0.7 (37 faces of 16 crystals), and five elements' mean surface energies within 21% of measurement; compounds' are untested."}, "notes": ["The surface stress is rough: in our test on one face of a metal, it went from 0.8 to 1.9 N/m with the mesh and the thickness.", "Layers, chains or molecules can stay where the learned potential left them, with forces under the limit, so the outer atoms' moves are unsure.", "The cut breaks no bond between nearest neighbours.", "The slab is bare and stoichiometric. A learned potential (PET-OMat) chose its cut and starting positions, from which r²SCAN+rVV10 relaxed it. A reconstruction may have been missed, and no other thickness was tried.", "The values leave out spin–orbit coupling."], "values": {"surface_energy_J_per_m2": 0.19, "cleavage_energy_meV_per_A2": 23.5, "work_function_eV": 5.19, "tensile_surface_stress_averaged_over_directions_N_per_m": -0.1, "outer_atoms_move_out_from_slab_middle_A": {"S": 0.03}}, "measured": ["Measured on TaS2 (P63/mmc): work function 5.6 eV."], "structure": {"cell": {"a": 3.364, "c": 18.243}, "sites": [["Ta", "3a", 0, 0, 0], ["S", "6c", 0, 0, 0.25]], "relaxed_in": "r²SCAN+rVV10", "starting_structure": "a calculated one from the Materials Project", "slab": {"atoms": 9, "thickness_A": 18.2, "surface_cell": {"a": 3.36, "b": 3.36, "gamma": 120.0}}}, "ground_state": {"method": "r²SCAN+rVV10", "program": "dft", "energy_above_hull_meV_per_atom": 28, "magnetic_order": "none"}, "notes_on_the_results": {"notes": ["The remaining notes are on the crystal's structure and ground state.", "The crystal lies 28 meV per atom above another structure of this formula, a measured one (COD 9007815) in space group P6_3/mmc."]}, "run_times": {"this_property": ["The learned potential PET-OMat, first guess at the structure, which DFT may not use (3 atoms): 9 s on 4 vCPUs (AMD EPYC).", "The learned potential PET-OMat, screening and relaxations of candidate slabs (at most 112 atoms, 12 faces): 44 s on 16 vCPUs (Intel Xeon).", "r²SCAN+rVV10 relaxation in a fixed cell (9 atoms, 121 k-points, cell with vacuum, 4 steps): 8 s on 16 vCPUs (Intel Xeon).", "r²SCAN+rVV10 single point, 2 runs: 12 s (9 atoms, 289 k-points, cell with vacuum) and 19 s (3 atoms, 3,179 k-points) on 4 vCPUs (Intel Xeon).", "Together these used 17 vCPU-minutes."]}}